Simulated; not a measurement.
{"formula": "Ba2RhCuGa6", "space_group": "R-3m", "property": "relaxed structure and formation energy", "method": {"name": "r²SCAN", "program": "dft", "known_error": "On alloys and other crystals with few anions or none in our tests, it missed measured formation enthalpies by 0.05 eV per atom and volumes by 1.5% on average. Its competing phases and elements may have used any of our builds. Put on one zero, their energies agreed within 0.13 meV per atom in nine of ten, but about one magnetic run in fifty ended in another state."}, "notes": ["A learned potential took the relaxation's first steps, and DFT finished it. No distortion of lower symmetry was looked for, except any that an order of spins or orbitals brings, so the crystal may be unstable against one.", "The hull is built from a list of measured and predicted phases of these elements, in the same method. Most of those were relaxed by a learned potential and then loosely by DFT, which in a few left the potential's cell as it was.", "In our tests the cohesive energies of 22 transition metals missed by 0.4 eV per atom on average, and a compound carries its elements' errors in proportion.", "The states at the Fermi level are averaged over about 0.1 eV.", "The formation energy is relative to bcc Ba, fcc Rh, fcc Cu and α-Ga.", "Our list of phases has no other structure of this formula, so none was compared."], "values": {"formation_energy_eV_per_atom": -0.474, "energy_above_hull_meV_per_atom": 66, "cohesive_energy_eV_per_atom": 3.52, "band_gap_eV": 0.0, "states_at_fermi_level_per_eV_per_atom": 0.41, "unenhanced_sommerfeld_coefficient_mJ_per_K2_per_mol_of_atoms": 0.98, "density_g_per_cm3": 6.49, "volume_Å3_per_atom": 21.99, "magnetic_order": "none", "dimensions_of_bonding": 3, "is_polar": false, "nearest_neighbours_Å": {"Rh–Ga": 2.45, "Cu–Ga": 2.53, "Ba–Ga": 3.51}, "neighbours": {"Ba": "12 Ga (3 at 3.51, 3 at 3.54 and 6 at 3.58 Å), 1 Rh at 3.61 Å, 3 Cu at 3.86 Å and 3 Ba at 4.03 Å", "Rh": "6 Ga at 2.45 Å and 2 Ba at 3.61 Å", "Cu": "6 Ga at 2.53 Å and 6 Ba at 3.86 Å [icosahedron]", "Ga": "1 Rh at 2.45 Å, 1 Cu at 2.53 Å, 4 Ga (2 at 2.63 and 2 at 2.91 Å) and 4 Ba (1 at 3.51, 1 at 3.54 and 2 at 3.58 Å)"}, "lowest_mixture_of_other_formulas": [{"formula": "BaCu2Ga3", "space_group": "Cmcm", "share_of_atoms": 0.3, "formation_energy_eV_per_atom": -0.367, "structure_is_from": "OQMD"}, {"formula": "BaRh2Ga3", "space_group": "Cmcm", "share_of_atoms": 0.3, "formation_energy_eV_per_atom": -0.721, "structure_is_from": "OQMD"}, {"formula": "BaGa4", "space_group": "I4/mmm", "share_of_atoms": 0.25, "formation_energy_eV_per_atom": -0.509, "structure_is_from": "the Materials Project"}, {"formula": "BaGa2", "space_group": "P6/mmm", "share_of_atoms": 0.15, "formation_energy_eV_per_atom": -0.577, "structure_is_from": "the Materials Project"}], "energy_above_that_mixture_meV_per_atom": 66}, "structure": {"cell": {"a": 6.575, "c": 17.619}, "sites": [["Ba", "6c", 0, 0, 0.2051], ["Rh", "3a", 0, 0, 0], ["Cu", "3b", 0, 0, 0.5], ["Ga", "18h", 0.1331, 0.8669, 0.6152]], "relaxed_in": "r²SCAN", "before_relaxation": {"source": "a calculated one from the Alexandria database", "space_group": "C2/m", "cell": {"a": 11.583, "b": 6.635, "c": 7.118, "beta": 123.47}, "sites": [["Ba", "4i", 0.2081, 0, 0.6213], ["Rh", "2a", 0, 0, 0], ["Cu", "2d", 0, 0.5, 0.5], ["Ga", "4i", 0.2515, 0, 0.1565], ["Ga", "8j", 0.0457, 0.2986, 0.8407]]}}, "notes_on_the_results": {"notes": ["The crystal's relaxation began in space group C2/m with 10 atoms in the primitive cell, and ended within 0.03 Å of the higher symmetry of space group R-3m.", "No lower state came from starting with parallel or opposed spins."]}, "run_times": {"relaxation_and_ground_state": ["The learned potential PET-MAD, first guess at the structure, which DFT may not use (10 atoms): 14 s on 4 vCPUs (AMD EPYC).", "r²SCAN single point, 4 runs (10 atoms): from 12 s (144 k-points, light settings) to 14 s (48 k-points, spin-polarised) on 4 vCPUs (AMD EPYC), summing to 52 s.", "r²SCAN single point, 5 runs (spin-polarised, light settings): from 7 s (10 atoms, 144 k-points) to 22 s (20 atoms, 72 k-points) on 16 vCPUs (AMD EPYC), summing to 64 s.", "r²SCAN relaxation, 2 runs (10 atoms): 12 s (400 k-points, 3 steps) and 18 s (180 k-points, 6 steps) on 16 vCPUs (AMD EPYC).", "r²SCAN single point with band energies (10 atoms, 192 k-points, bands at 282 k-points): 18 s on 16 vCPUs (AMD EPYC).", "Together these used 34 vCPU-minutes."]}}